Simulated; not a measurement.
{"material": "amorphous Ge₃₈Sb₂₆Se₃₆", "nominal_atomic_percent": {"Ge": 38.0, "Sb": 26.0, "Se": 36.0}, "how_its_cells_were_made": "A learned potential (a NEP) cooled 6 melts of about 100 atoms (starting temperature 1200 K) at 0.7 K/ps, under 0.3 GPa, and another, PET-MAD, annealed them. VASP, in r²SCAN+rVV10 without spin, then relaxed each glass's atoms and volume at 0 K. The melts were cooled under a load, which was chosen to bring six trial glasses near their measured densities. So fast a quench leaves more disorder than a real glass has, and the composition may really crystallise or unmix.", "cells": 6, "density": {"method": "The volume that VASP's r²SCAN+rVV10 gave after the learned potential's quench.", "known_error": "It was about 4% under the measured density in 32 chalcogenide glasses and films.", "g_per_cm3": 5.18}, "thermal_conductivity": {"method": "Calculated by the harmonic theory of Allen and Feldman, in r²SCAN+rVV10 without spin, by our plane-wave PAW DFT code. That relaxed each cell's atoms again at its volume, to 0.003 eV/Å, and found its force constants by perturbation theory, at 300 eV and Γ. They were interpolated to 4×4×4 wavevectors, with the long-ranged forces of the Born charges. Those forces are left out in cells 2, 3, 4, 5 and 6, where the filled and empty levels at that k-point, which may be a defect's, lie within 0.5 eV, and the levels there are smeared by 0.05 eV. A mode's diffusivity sums its couplings to the others by the heat flux, and we gave that sum's delta function a Gaussian's standard deviation of 0.39 to 0.4 meV, which is four spacings of the lower half of the modes. The modes have Bose–Einstein statistics, and the structure is frozen at every temperature. Anharmonicity, the long free paths of sound waves, any electrons' heat and a film's interfaces are left out.", "known_error": "It usually reads low, and it failed its check on changes. For about 35 chalcogenide glasses and films at room temperature, it gave a median of about 0.75 of the measured value, and 0.6 to 1.15 for eight in ten. Most bulk selenides read about 0.7, as did Ge₂Sb₂Te₅, the best-measured film, while one laboratory's films and two Te-rich glasses mostly read high. It followed the changes among bulk Ge–Ga–Se glasses, but among like tellurides it did worse than assuming none. Other temperatures are unchecked, and many such glasses soften or crystallise below 600 K.", "numerical_tests": "In tests on about ten chalcogenide cells, another k-point moved the value at 300 K by up to 4%, and the recommended 500 eV by about 1% at most. Leaving out the Born charges' forces lowered it by 2 to 6%. VASP's force constants, with our own sum, gave 7% more in one cell. Twice the atoms moved GeSe₂'s by −1 ± 3%.", "cautions": ["Some of these results are doubtful; see the notes after them."], "at_300_k_w_per_m_k": 0.182, "its_standard_error_over_the_cells": 0.006, "by_cell_at_300_k_w_per_m_k": {"1": 0.179, "2": 0.204, "3": 0.163, "4": 0.191, "5": 0.181, "6": 0.171}, "thermal_diffusivity_at_300_k_mm2_per_s": 0.129, "by_temperature_w_per_m_k": {"100 K": 0.165, "150 K": 0.175, "200 K": 0.179, "250 K": 0.18, "300 K": 0.182, "400 K": 0.183, "500 K": 0.183, "600 K": 0.183}, "notes_on_the_results": {"cautions": ["In cell 5, some interpolated modes away from Γ are imaginary, and are left out."]}}, "minimum_thermal_conductivity": {"method": "Cahill and Pohl's formula, for comparison, with the speeds of sound from Voigt's averages of VASP's r²SCAN+rVV10 elastic constants. For those a learned potential proposed how the ions follow a strain.", "known_error": "It reads high. For about 35 chalcogenides, the value at 300 K was a median 1.3 times the measured one, and 1.1 to 2.1 for eight in ten. Such cells' Young's moduli average about 14% under the measured ones, so the speeds are probably a little low.", "longitudinal_and_transverse_speeds_km_per_s": [2.82, 1.57], "at_300_k_w_per_m_k": 0.35, "at_high_temperature_w_per_m_k": 0.36}, "thermodynamics": {"method": "Our harmonic sums over the same r²SCAN+rVV10 modes of our DFT code, at constant volume.", "known_error": "They weren't checked against measurements. They leave out anharmonicity, expansion, the glass transition and the configurational entropy.", "heat_capacity_j_per_g_k": {"100 K": 0.205, "150 K": 0.241, "200 K": 0.258, "250 K": 0.267, "300 K": 0.272, "400 K": 0.277, "500 K": 0.28, "600 K": 0.281}, "vibrational_entropy_at_300_k_j_per_k_and_mole_of_atoms": 41.5, "zero_point_energy_mev_per_atom": 25.1}, "vibrations": {"method": "Our sums over the same harmonic r²SCAN+rVV10 modes and Allen–Feldman diffusivities of our DFT code, with the cells pooled. A participation ratio is 1 where all atoms share a mode's energy equally.", "known_error": "They weren't checked against measurements. In four cells of various glasses, VASP's wavenumbers agreed within about 5 cm⁻¹ (root mean square). So small a cell describes the lowest band poorly, and overstates a localised mode's participation ratio.", "columns": ["per cent of the modes", "their mean diffusivity in mm²/s", "per cent of the conductivity at 300 K", "their mean participation ratio at Γ", "per cent of the infrared intensity at Γ, by the Born charges of cell 1"], "by_wavenumber_per_cm": {"0 to 20": [1.4, 0.722, 8.1, 0.3, 0.1], "20 to 40": [7.3, 0.343, 20.2, 0.44, 1.4], "40 to 60": [11.3, 0.254, 23.2, 0.47, 5.0], "60 to 80": [12.3, 0.199, 19.7, 0.48, 5.1], "80 to 100": [10.7, 0.141, 12.1, 0.45, 5.2], "100 to 120": [7.1, 0.093, 5.2, 0.35, 5.7], "120 to 140": [5.2, 0.061, 2.5, 0.24, 11.2], "140 to 160": [6.7, 0.045, 2.3, 0.2, 11.8], "160 to 180": [6.5, 0.036, 1.8, 0.19, 6.9], "180 to 200": [6.7, 0.031, 1.6, 0.17, 8.6], "200 to 220": [6.6, 0.023, 1.1, 0.14, 9.4], "220 to 240": [5.5, 0.018, 0.7, 0.12, 10.7], "240 to 260": [5.8, 0.019, 0.8, 0.12, 7.4], "260 to 280": [4.2, 0.013, 0.4, 0.09, 8.2], "280 to 300": [2.3, 0.006, 0.1, 0.05, 3.3], "300 to 320": [0.3, 0.001, 0.0, 0.03, 0.0]}}, "run_times": ["r²SCAN+rVV10 relaxation, perturbation theory with a field and Allen–Feldman sums in our DFT code (100 atoms): 933 s on 16 vCPUs (AMD EPYC).", "r²SCAN+rVV10 relaxation, perturbation theory and Allen–Feldman sums in our DFT code, 5 runs (100 atoms): 846 to 1,077 s each on 16 vCPUs (AMD EPYC)."]}